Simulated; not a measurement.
{"formula": "Fe2BeP", "space_group": "Fm-3m", "property": "orbital make-up of the electronic states", "method": {"name": "r²SCAN, with Löwdin's projections of the states", "program": "our DFT code", "known_error": "In our tests on 61 crystals, our DFT code and VASP agreed within 0.05 eV on a centre and 1 point on a share nine times in ten, but another choice of orbitals often changes a share by 10 to 60% of itself, and typically moves a centre by 0.1 eV, or by 0.3 for an early metal's d and 0.7 for a metal's p."}, "notes": ["Our DFT code projects the states on free atoms' orbitals, made orthogonal by Löwdin's method, and our own script averages over energy, so counts and shares are approximate.", "A shell's centre is the mean energy of the middle 80% of its filled states, over all its element's atoms, and its marks are the means around their 10% and 90% points. Its count includes its share of the bonds, so a formally empty shell has one too.", "Energies are from the Fermi level, and states are counted down to −12 eV, or −17 for P 3p. A shell may have gaps between its marks, so its centre is a mean and needn't be a level. Weight in a distant band can pull a mark far out, and the centre too.", "Densities of states are of both spins, and are converged to about 5%, except beside narrow peaks and in dips. Those at the Fermi level are averaged over about 0.1 eV, so beside a steep edge they take in its tail.", "The rest of the states lies in shells that aren't named, such as most elements' outer s, or in no orbital, as between the atoms. Most metals' empty p shells aren't projected on, so their neighbours' counts and shares take in part of that weight.", "The remaining notes are on the crystal's structure and ground state.", "r²SCAN puts the magnetic metals Cr, Fe and Co too low in energy beside many of their compounds, so one that has been made can seem unstable, most of all where that element is among its competing phases."], "structure": {"cell": {"a": 5.244}, "sites": [["Fe", "8c", 0.25, 0.25, 0.25], ["Be", "4a", 0, 0, 0], ["P", "4b", 0.5, 0.5, 0.5]], "relaxed_in": "r²SCAN", "starting_structure": "a calculated one from the Open Quantum Materials Database"}, "values": {"filled_shells": {"Fe 3d": {"electrons_per_atom": 7.1, "centre_eV": -1.87, "lower_mark_eV": -5.1, "upper_mark_eV": -0.4}, "P 3p": {"electrons_per_atom": 3.3, "centre_eV": -6.27, "lower_mark_eV": -8.4, "upper_mark_eV": -3.5}}, "states_at_the_fermi_level_per_eV_per_atom": 0.62, "mean_states_per_eV_per_atom_in_ranges_from_the_fermi_level": {"−1.5 to 0 eV": 1.29, "−0.3 to 0 eV": 0.8, "0 to 0.3 eV": 0.36, "0 to 1.5 eV": 0.27}, "shares_at_the_fermi_level_percent": {"Fe 3d": 90, "P 3p": 2, "the rest": 7}, "states_at_the_fermi_level_per_eV_per_atom_of_its_element": {"Fe 3d": 1.13, "P 3p": 0.057}}, "ground_state": {"method": "r²SCAN", "program": "our DFT code", "energy_above_hull_meV_per_atom": 118, "magnetic_order": "none"}, "notes_on_the_results": {"notes": ["Within 1.5 eV of the Fermi level the density of states, per eV and atom and averaged over about 0.1 eV, is highest (1.80) at −1.35 eV. It stays above half of that from −2.08 to −0.28 eV, which reaches beyond those 1.5 eV. Within 1.5 eV of the Fermi level it is lowest (0.094) at +1.00 eV."]}, "run_times": {"this_property": ["Our DFT code, r²SCAN single point with density of states (4 atoms, 12×12×12 k-mesh, 22×22×22 k-mesh for the density of states): 9 s on 4 vCPUs (Intel Xeon)."]}}